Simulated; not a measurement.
{"series": "interstitial O in a stack of Al₂O₃ on cation-terminated In₀.₅Ga₀.₅As(001), by its depth at interface 2, the lower cation-terminated (001) face of In₀.₅Ga₀.₅As under Al₂O₃", "what_changes": "its depth, and with it the local bonds and strain, and the potential of any built-in field, which in a glass is an accident of this small cell", "about": "These values are gathered from the members' own records, and the series may have further members that aren't given here. A pair of members is compared in the methods that have both. The methods disagree on it if two put it in opposite orders, each by more than any stated margin, and it's otherwise too close to tell if one is within that margin. Signs are counted likewise. A percentage is null where the mean size is within the margin. Agreement between methods doesn't show that they're right.", "quantities": [{"quantity": "the formation energy of charge 0, in eV, with atoms exchanged with their elements", "methods_and_checks": ["Plane-wave PAW DFT, with waves that fade out about a cutoff of 510 eV and end at 561, the one k-point (¼, ¼, ¼) and 0.01 eV of Gaussian smearing. The meta-GGA r²SCAN and the screened hybrid HSE06 each relaxed all the atoms, at a fixed lattice. Each cell is a periodic stack of 200 to 350 atoms or so, and a charge's images are corrected for in a model of layered dielectrics. Each charge has the lowest form that a search found near that site with the charge kept at the defect. Where a level lies outside the stack's gap, one of its charges is only metastable, and may lie several eV over a form that gives its carrier to the bands. A layer's band edges are calculated apart, in the same functional on a k-mesh, and lined up by the potential at its inner atoms. They are the bulk material's, and lack a thin layer's confinement, though a monolayer's are those of the lone sheet. A crystal's have r²SCAN's shift from spin–orbit coupling, which nothing else has, and a glass's lie in the tails of its bands. Against 10 measured levels of dangling bonds at Si and SiC under SiO₂, HSE06 was 0.58 eV off on average (28% of the gap). That failed our check, as it did no better between like cases than predicting no change. On Si its +1/0 levels were on average 0.31 eV too low (28%), and its 0/−1 levels 0.13 eV too high (12%). On SiC those of a C adatom over a second-layer C, which may not be the measured centre, were 2.01 eV too high (62%). Against 46 measured levels of main-group defects in bulk crystals, placed in the middle of such stacks' channels, HSE06 gave a value for 43, and was 0.13 eV off on average (7% of the gap). That missed our marks, but beat predicting no change between like cases. Against 24 measured levels of transition metals placed likewise, HSE06 was 0.18 eV off on average (13% of the gap). That passed our check. Against 9 measured levels in insulators, which are less surely assigned, HSE06 gave a value for 7, and was 0.54 eV off on average (8% of the insulator's calculated gap), mostly too low. That missed our marks, but beat predicting no change between like cases. Against 36 measured valence offsets at insulators, HSE06 was 0.73 eV off on average (36% of their size), mostly too low. That missed our marks, but beat predicting no change between like cases. HSE06's isotropic hyperfine couplings were a median of 22% from 9 measured ones. That missed our marks, but beat predicting no change between like cases. On Al₂O₃ on cation-terminated In₀.₅Ga₀.₅As(001): The disorder of so small a cell leaves a built-in field of about 0.5 V/nm in the film, in HSE06, which shifts its levels with depth."], "members": [{"member": "5.8 Å into the amorphous Al₂O₃ from interface 1, the upper cation-terminated (001) face of In₀.₅Ga₀.₅As under Al₂O₃ (started beside O255)", "note": "Its own record counts from the other face of In₀.₅Ga₀.₅As, whose edge differs by -0.11 eV in HSE06. In HSE06's charge −2 the stack has rebonded well beyond the defect, and an atom over 5 Å away has moved by over 1 Å. Its energy and levels include that rearrangement. A cell of twice the area moves HSE06's energy of charge −2 by +0.22 eV, so the values aren't converged to better than that.", "HSE06": 1.19, "HISS": 1.14, "r²SCAN": 1.11}, {"member": "0.7 Å into the In₀.₅Ga₀.₅As from interface 2, the lower cation-terminated (001) face of In₀.₅Ga₀.₅As under Al₂O₃ (started beside O128)", "note": "In HSE06 these atoms have left their sites in the clean stack, by up to 1.8 Å: in charge −1 and −2, O236. The energies and levels of such a charge include that rearrangement. In HSE06's charge −1 and −2 the stack has rebonded well beyond the defect, and an atom over 5 Å away has moved by over 1 Å. Its energy and levels include that rearrangement. In HSE06's charge −1 and −2 the added atom has displaced one of the stack's own, which leaves O236 as the interstitial. In HSE06's charge −1 the atoms that have moved or rebonded reach nearly or right across the cell, so that form may need its own periodic images. A cell of twice the area gave no check of it. In a cell of twice the area, charge −2 didn't stay at the defect or gave no result, so it may be bound only by the small cell.", "HSE06": -1.2, "HISS": -1.47, "r²SCAN": -1.32}, {"member": "0.7 Å into the In₀.₅Ga₀.₅As from interface 2, the lower cation-terminated (001) face of In₀.₅Ga₀.₅As under Al₂O₃ (started beside O117)", "note": "In HSE06's charge 0, −1 and −2 the added atom has displaced one of the stack's own, which leaves O117 as the interstitial. A cell of twice the area moves HSE06's energy of charge −2 by +0.16 eV, so the values aren't converged to better than that.", "HSE06": -1.25, "HISS": -1.5, "r²SCAN": -1.4}, {"member": "0.8 Å into the In₀.₅Ga₀.₅As from interface 2, the lower cation-terminated (001) face of In₀.₅Ga₀.₅As under Al₂O₃ (started beside O175)", "HSE06": -1.15, "HISS": -1.37, "r²SCAN": -1.33}, {"member": "3.0 Å into the In₀.₅Ga₀.₅As from interface 2, the lower cation-terminated (001) face of In₀.₅Ga₀.₅As under Al₂O₃ (started beside As13)", "HSE06": -1.31, "HISS": -1.48, "r²SCAN": -1.49}, {"member": "6.0 Å into the In₀.₅Ga₀.₅As from interface 2, the lower cation-terminated (001) face of In₀.₅Ga₀.₅As under Al₂O₃ (started beside As31)", "HISS": -1.25, "r²SCAN": -1.27}, {"member": "9.0 Å into the In₀.₅Ga₀.₅As from interface 2, the lower cation-terminated (001) face of In₀.₅Ga₀.₅As under Al₂O₃ (started beside As45)", "HISS": -1.2, "r²SCAN": -1.22}]}, {"quantity": "the level 0/−2, in eV over the valence edge of In₀.₅Ga₀.₅As", "methods_and_checks": ["Plane-wave PAW DFT, with waves that fade out about a cutoff of 510 eV and end at 561, the one k-point (¼, ¼, ¼) and 0.01 eV of Gaussian smearing. The meta-GGA r²SCAN and the screened hybrid HSE06 each relaxed all the atoms, at a fixed lattice. Each cell is a periodic stack of 200 to 350 atoms or so, and a charge's images are corrected for in a model of layered dielectrics. Each charge has the lowest form that a search found near that site with the charge kept at the defect. Where a level lies outside the stack's gap, one of its charges is only metastable, and may lie several eV over a form that gives its carrier to the bands. A layer's band edges are calculated apart, in the same functional on a k-mesh, and lined up by the potential at its inner atoms. They are the bulk material's, and lack a thin layer's confinement, though a monolayer's are those of the lone sheet. A crystal's have r²SCAN's shift from spin–orbit coupling, which nothing else has, and a glass's lie in the tails of its bands. Against 10 measured levels of dangling bonds at Si and SiC under SiO₂, HSE06 was 0.58 eV off on average (28% of the gap). That failed our check, as it did no better between like cases than predicting no change. On Si its +1/0 levels were on average 0.31 eV too low (28%), and its 0/−1 levels 0.13 eV too high (12%). On SiC those of a C adatom over a second-layer C, which may not be the measured centre, were 2.01 eV too high (62%). Against 46 measured levels of main-group defects in bulk crystals, placed in the middle of such stacks' channels, HSE06 gave a value for 43, and was 0.13 eV off on average (7% of the gap). That missed our marks, but beat predicting no change between like cases. Against 24 measured levels of transition metals placed likewise, HSE06 was 0.18 eV off on average (13% of the gap). That passed our check. Against 9 measured levels in insulators, which are less surely assigned, HSE06 gave a value for 7, and was 0.54 eV off on average (8% of the insulator's calculated gap), mostly too low. That missed our marks, but beat predicting no change between like cases. Against 36 measured valence offsets at insulators, HSE06 was 0.73 eV off on average (36% of their size), mostly too low. That missed our marks, but beat predicting no change between like cases. HSE06's isotropic hyperfine couplings were a median of 22% from 9 measured ones. That missed our marks, but beat predicting no change between like cases. On Al₂O₃ on cation-terminated In₀.₅Ga₀.₅As(001): The disorder of so small a cell leaves a built-in field of about 0.5 V/nm in the film, in HSE06, which shifts its levels with depth."], "members": [{"member": "in charge 0, 5.8 Å into the amorphous Al₂O₃ from interface 1, the upper cation-terminated (001) face of In₀.₅Ga₀.₅As under Al₂O₃; in charge −2, 5.9 Å into the amorphous Al₂O₃ from interface 1, the upper cation-terminated (001) face of In₀.₅Ga₀.₅As under Al₂O₃ (started beside O255)", "note": "Its own record counts from the other face of In₀.₅Ga₀.₅As, whose edge differs by -0.11 eV in HSE06. In HSE06's charge −2 the stack has rebonded well beyond the defect, and an atom over 5 Å away has moved by over 1 Å. Its energy and levels include that rearrangement. A cell of twice the area moves HSE06's energy of charge −2 by +0.22 eV, so the values aren't converged to better than that.", "HSE06": -0.97, "HISS": -0.87, "TASK": -1.56, "r²SCAN": -1.3}, {"member": "in charge 0, 0.7 Å into the In₀.₅Ga₀.₅As from interface 2, the lower cation-terminated (001) face of In₀.₅Ga₀.₅As under Al₂O₃; in charge −2, 2.7 Å into the amorphous Al₂O₃ from interface 2, the lower cation-terminated (001) face of In₀.₅Ga₀.₅As under Al₂O₃ (started beside O128)", "note": "In HSE06 these atoms have left their sites in the clean stack, by up to 1.8 Å: in charge −1 and −2, O236. The energies and levels of such a charge include that rearrangement. In HSE06's charge −1 and −2 the stack has rebonded well beyond the defect, and an atom over 5 Å away has moved by over 1 Å. Its energy and levels include that rearrangement. In HSE06's charge −1 and −2 the added atom has displaced one of the stack's own, which leaves O236 as the interstitial. In HSE06's charge −1 the atoms that have moved or rebonded reach nearly or right across the cell, so that form may need its own periodic images. A cell of twice the area gave no check of it. In a cell of twice the area, charge −2 didn't stay at the defect or gave no result, so it may be bound only by the small cell.", "HSE06": 0.5, "HISS": 0.75, "r²SCAN": 0.2}, {"member": "in charge 0, 0.7 Å into the In₀.₅Ga₀.₅As from interface 2, the lower cation-terminated (001) face of In₀.₅Ga₀.₅As under Al₂O₃; in charge −2, 1.4 Å into the In₀.₅Ga₀.₅As from interface 2, the lower cation-terminated (001) face of In₀.₅Ga₀.₅As under Al₂O₃ (started beside O117)", "note": "In HSE06's charge 0, −1 and −2 the added atom has displaced one of the stack's own, which leaves O117 as the interstitial. A cell of twice the area moves HSE06's energy of charge −2 by +0.16 eV, so the values aren't converged to better than that.", "HSE06": 0.75, "HISS": 0.89, "TASK": 0.53}, {"member": "in charge 0, 0.8 Å into the In₀.₅Ga₀.₅As from interface 2, the lower cation-terminated (001) face of In₀.₅Ga₀.₅As under Al₂O₃; in charge −2, 1.5 Å into the In₀.₅Ga₀.₅As from interface 2, the lower cation-terminated (001) face of In₀.₅Ga₀.₅As under Al₂O₃ (started beside O175)", "HSE06": 0.82, "r²SCAN": 0.56}, {"member": "in charge 0, 3.0 Å into the In₀.₅Ga₀.₅As from interface 2, the lower cation-terminated (001) face of In₀.₅Ga₀.₅As under Al₂O₃; in charge −2, 0.6 Å into the amorphous Al₂O₃ from interface 2, the lower cation-terminated (001) face of In₀.₅Ga₀.₅As under Al₂O₃ (started beside As13)", "HSE06": 0.91, "HISS": 1.12, "TASK": 0.67, "r²SCAN": 0.6}, {"member": "in charge 0, 6.0 Å into the In₀.₅Ga₀.₅As from interface 2, the lower cation-terminated (001) face of In₀.₅Ga₀.₅As under Al₂O₃; in charge −2, 5.0 Å into the In₀.₅Ga₀.₅As from interface 2, the lower cation-terminated (001) face of In₀.₅Ga₀.₅As under Al₂O₃ (started beside As31)", "HSE06": 1.08, "HISS": 1.33, "TASK": 0.95, "r²SCAN": 0.76}, {"member": "in charge 0, 9.0 Å into the In₀.₅Ga₀.₅As from interface 2, the lower cation-terminated (001) face of In₀.₅Ga₀.₅As under Al₂O₃; in charge −2, 7.9 Å into the In₀.₅Ga₀.₅As from interface 2, the lower cation-terminated (001) face of In₀.₅Ga₀.₅As under Al₂O₃ (started beside As45)", "HSE06": 1.11, "HISS": 1.35, "TASK": 1.01, "r²SCAN": 0.8}]}, {"quantity": "the formation energy of charge −2, in eV, with atoms exchanged with their elements and the Fermi level at the valence edge of In₀.₅Ga₀.₅As", "methods_and_checks": ["Plane-wave PAW DFT, with waves that fade out about a cutoff of 510 eV and end at 561, the one k-point (¼, ¼, ¼) and 0.01 eV of Gaussian smearing. The meta-GGA r²SCAN and the screened hybrid HSE06 each relaxed all the atoms, at a fixed lattice. Each cell is a periodic stack of 200 to 350 atoms or so, and a charge's images are corrected for in a model of layered dielectrics. Each charge has the lowest form that a search found near that site with the charge kept at the defect. Where a level lies outside the stack's gap, one of its charges is only metastable, and may lie several eV over a form that gives its carrier to the bands. A layer's band edges are calculated apart, in the same functional on a k-mesh, and lined up by the potential at its inner atoms. They are the bulk material's, and lack a thin layer's confinement, though a monolayer's are those of the lone sheet. A crystal's have r²SCAN's shift from spin–orbit coupling, which nothing else has, and a glass's lie in the tails of its bands. Against 10 measured levels of dangling bonds at Si and SiC under SiO₂, HSE06 was 0.58 eV off on average (28% of the gap). That failed our check, as it did no better between like cases than predicting no change. On Si its +1/0 levels were on average 0.31 eV too low (28%), and its 0/−1 levels 0.13 eV too high (12%). On SiC those of a C adatom over a second-layer C, which may not be the measured centre, were 2.01 eV too high (62%). Against 46 measured levels of main-group defects in bulk crystals, placed in the middle of such stacks' channels, HSE06 gave a value for 43, and was 0.13 eV off on average (7% of the gap). That missed our marks, but beat predicting no change between like cases. Against 24 measured levels of transition metals placed likewise, HSE06 was 0.18 eV off on average (13% of the gap). That passed our check. Against 9 measured levels in insulators, which are less surely assigned, HSE06 gave a value for 7, and was 0.54 eV off on average (8% of the insulator's calculated gap), mostly too low. That missed our marks, but beat predicting no change between like cases. Against 36 measured valence offsets at insulators, HSE06 was 0.73 eV off on average (36% of their size), mostly too low. That missed our marks, but beat predicting no change between like cases. HSE06's isotropic hyperfine couplings were a median of 22% from 9 measured ones. That missed our marks, but beat predicting no change between like cases. On Al₂O₃ on cation-terminated In₀.₅Ga₀.₅As(001): The disorder of so small a cell leaves a built-in field of about 0.5 V/nm in the film, in HSE06, which shifts its levels with depth."], "members": [{"member": "5.9 Å into the amorphous Al₂O₃ from interface 1, the upper cation-terminated (001) face of In₀.₅Ga₀.₅As under Al₂O₃ (started beside O255)", "note": "Its own record counts from the other face of In₀.₅Ga₀.₅As, whose edge differs by -0.11 eV in HSE06. In HSE06's charge −2 the stack has rebonded well beyond the defect, and an atom over 5 Å away has moved by over 1 Å. Its energy and levels include that rearrangement. A cell of twice the area moves HSE06's energy of charge −2 by +0.22 eV, so the values aren't converged to better than that.", "HSE06": -0.76, "HISS": -0.59, "r²SCAN": -1.47}, {"member": "2.7 Å into the amorphous Al₂O₃ from interface 2, the lower cation-terminated (001) face of In₀.₅Ga₀.₅As under Al₂O₃ (started beside O128)", "note": "In HSE06 these atoms have left their sites in the clean stack, by up to 1.8 Å: in charge −1 and −2, O236. The energies and levels of such a charge include that rearrangement. In HSE06's charge −1 and −2 the stack has rebonded well beyond the defect, and an atom over 5 Å away has moved by over 1 Å. Its energy and levels include that rearrangement. In HSE06's charge −1 and −2 the added atom has displaced one of the stack's own, which leaves O236 as the interstitial. In HSE06's charge −1 the atoms that have moved or rebonded reach nearly or right across the cell, so that form may need its own periodic images. A cell of twice the area gave no check of it. In a cell of twice the area, charge −2 didn't stay at the defect or gave no result, so it may be bound only by the small cell.", "HSE06": -0.2, "HISS": 0.03, "r²SCAN": -0.92}, {"member": "0.6 Å into the amorphous Al₂O₃ from interface 2, the lower cation-terminated (001) face of In₀.₅Ga₀.₅As under Al₂O₃ (started beside As13)", "HSE06": 0.51, "HISS": 0.76, "r²SCAN": -0.29}, {"member": "1.4 Å into the In₀.₅Ga₀.₅As from interface 2, the lower cation-terminated (001) face of In₀.₅Ga₀.₅As under Al₂O₃ (started beside O117)", "note": "In HSE06's charge 0, −1 and −2 the added atom has displaced one of the stack's own, which leaves O117 as the interstitial. A cell of twice the area moves HSE06's energy of charge −2 by +0.16 eV, so the values aren't converged to better than that.", "HISS": 0.28, "r²SCAN": -0.43}, {"member": "1.5 Å into the In₀.₅Ga₀.₅As from interface 2, the lower cation-terminated (001) face of In₀.₅Ga₀.₅As under Al₂O₃ (started beside O175)"}, {"member": "5.0 Å into the In₀.₅Ga₀.₅As from interface 2, the lower cation-terminated (001) face of In₀.₅Ga₀.₅As under Al₂O₃ (started beside As31)", "HSE06": 1.07, "HISS": 1.4}, {"member": "7.9 Å into the In₀.₅Ga₀.₅As from interface 2, the lower cation-terminated (001) face of In₀.₅Ga₀.₅As under Al₂O₃ (started beside As45)", "HSE06": 1.18, "HISS": 1.51, "r²SCAN": 0.37}]}, {"quantity": "the level −1/−2, in eV over the valence edge of In₀.₅Ga₀.₅As", "methods_and_checks": ["Plane-wave PAW DFT, with waves that fade out about a cutoff of 510 eV and end at 561, the one k-point (¼, ¼, ¼) and 0.01 eV of Gaussian smearing. The meta-GGA r²SCAN and the screened hybrid HSE06 each relaxed all the atoms, at a fixed lattice. Each cell is a periodic stack of 200 to 350 atoms or so, and a charge's images are corrected for in a model of layered dielectrics. Each charge has the lowest form that a search found near that site with the charge kept at the defect. Where a level lies outside the stack's gap, one of its charges is only metastable, and may lie several eV over a form that gives its carrier to the bands. A layer's band edges are calculated apart, in the same functional on a k-mesh, and lined up by the potential at its inner atoms. They are the bulk material's, and lack a thin layer's confinement, though a monolayer's are those of the lone sheet. A crystal's have r²SCAN's shift from spin–orbit coupling, which nothing else has, and a glass's lie in the tails of its bands. Against 10 measured levels of dangling bonds at Si and SiC under SiO₂, HSE06 was 0.58 eV off on average (28% of the gap). That failed our check, as it did no better between like cases than predicting no change. On Si its +1/0 levels were on average 0.31 eV too low (28%), and its 0/−1 levels 0.13 eV too high (12%). On SiC those of a C adatom over a second-layer C, which may not be the measured centre, were 2.01 eV too high (62%). Against 46 measured levels of main-group defects in bulk crystals, placed in the middle of such stacks' channels, HSE06 gave a value for 43, and was 0.13 eV off on average (7% of the gap). That missed our marks, but beat predicting no change between like cases. Against 24 measured levels of transition metals placed likewise, HSE06 was 0.18 eV off on average (13% of the gap). That passed our check. Against 9 measured levels in insulators, which are less surely assigned, HSE06 gave a value for 7, and was 0.54 eV off on average (8% of the insulator's calculated gap), mostly too low. That missed our marks, but beat predicting no change between like cases. Against 36 measured valence offsets at insulators, HSE06 was 0.73 eV off on average (36% of their size), mostly too low. That missed our marks, but beat predicting no change between like cases. HSE06's isotropic hyperfine couplings were a median of 22% from 9 measured ones. That missed our marks, but beat predicting no change between like cases. On Al₂O₃ on cation-terminated In₀.₅Ga₀.₅As(001): The disorder of so small a cell leaves a built-in field of about 0.5 V/nm in the film, in HSE06, which shifts its levels with depth."], "members": [{"member": "in charge −1, 2.6 Å into the amorphous Al₂O₃ from interface 2, the lower cation-terminated (001) face of In₀.₅Ga₀.₅As under Al₂O₃; in charge −2, 2.7 Å into the amorphous Al₂O₃ from interface 2, the lower cation-terminated (001) face of In₀.₅Ga₀.₅As under Al₂O₃ (started beside O128)", "note": "In HSE06 these two charges are never the lowest together. In HSE06 these atoms have left their sites in the clean stack, by up to 1.8 Å: in charge −1 and −2, O236. The energies and levels of such a charge include that rearrangement. In HSE06's charge −1 and −2 the stack has rebonded well beyond the defect, and an atom over 5 Å away has moved by over 1 Å. Its energy and levels include that rearrangement. In HSE06's charge −1 and −2 the added atom has displaced one of the stack's own, which leaves O236 as the interstitial. In HSE06's charge −1 the atoms that have moved or rebonded reach nearly or right across the cell, so that form may need its own periodic images. A cell of twice the area gave no check of it. In a cell of twice the area, charge −2 didn't stay at the defect or gave no result, so it may be bound only by the small cell.", "HSE06": 0.06, "HISS": 0.27, "TASK": -0.09, "r²SCAN": -0.15}, {"member": "in charge −1, 0.7 Å into the In₀.₅Ga₀.₅As from interface 2, the lower cation-terminated (001) face of In₀.₅Ga₀.₅As under Al₂O₃; in charge −2, 1.4 Å into the In₀.₅Ga₀.₅As from interface 2, the lower cation-terminated (001) face of In₀.₅Ga₀.₅As under Al₂O₃ (started beside O117)", "note": "In HSE06 these two charges are never the lowest together. In HSE06's charge 0, −1 and −2 the added atom has displaced one of the stack's own, which leaves O117 as the interstitial. A cell of twice the area moves HSE06's energy of charge −2 by +0.16 eV, so the values aren't converged to better than that.", "HSE06": 0.24, "HISS": 0.27, "TASK": -0.06, "r²SCAN": 0.01}, {"member": "in charge −1, 1.5 Å into the In₀.₅Ga₀.₅As from interface 2, the lower cation-terminated (001) face of In₀.₅Ga₀.₅As under Al₂O₃; in charge −2, 1.5 Å into the In₀.₅Ga₀.₅As from interface 2, the lower cation-terminated (001) face of In₀.₅Ga₀.₅As under Al₂O₃ (started beside O175)", "note": "In HSE06 these two charges are never the lowest together.", "HISS": -0.08}]}, {"quantity": "the formation energy of charge −1, in eV, with atoms exchanged with their elements and the Fermi level at the valence edge of In₀.₅Ga₀.₅As", "methods_and_checks": ["Plane-wave PAW DFT, with waves that fade out about a cutoff of 510 eV and end at 561, the one k-point (¼, ¼, ¼) and 0.01 eV of Gaussian smearing. The meta-GGA r²SCAN and the screened hybrid HSE06 each relaxed all the atoms, at a fixed lattice. Each cell is a periodic stack of 200 to 350 atoms or so, and a charge's images are corrected for in a model of layered dielectrics. Each charge has the lowest form that a search found near that site with the charge kept at the defect. Where a level lies outside the stack's gap, one of its charges is only metastable, and may lie several eV over a form that gives its carrier to the bands. A layer's band edges are calculated apart, in the same functional on a k-mesh, and lined up by the potential at its inner atoms. They are the bulk material's, and lack a thin layer's confinement, though a monolayer's are those of the lone sheet. A crystal's have r²SCAN's shift from spin–orbit coupling, which nothing else has, and a glass's lie in the tails of its bands. Against 10 measured levels of dangling bonds at Si and SiC under SiO₂, HSE06 was 0.58 eV off on average (28% of the gap). That failed our check, as it did no better between like cases than predicting no change. On Si its +1/0 levels were on average 0.31 eV too low (28%), and its 0/−1 levels 0.13 eV too high (12%). On SiC those of a C adatom over a second-layer C, which may not be the measured centre, were 2.01 eV too high (62%). Against 46 measured levels of main-group defects in bulk crystals, placed in the middle of such stacks' channels, HSE06 gave a value for 43, and was 0.13 eV off on average (7% of the gap). That missed our marks, but beat predicting no change between like cases. Against 24 measured levels of transition metals placed likewise, HSE06 was 0.18 eV off on average (13% of the gap). That passed our check. Against 9 measured levels in insulators, which are less surely assigned, HSE06 gave a value for 7, and was 0.54 eV off on average (8% of the insulator's calculated gap), mostly too low. That missed our marks, but beat predicting no change between like cases. Against 36 measured valence offsets at insulators, HSE06 was 0.73 eV off on average (36% of their size), mostly too low. That missed our marks, but beat predicting no change between like cases. HSE06's isotropic hyperfine couplings were a median of 22% from 9 measured ones. That missed our marks, but beat predicting no change between like cases. On Al₂O₃ on cation-terminated In₀.₅Ga₀.₅As(001): The disorder of so small a cell leaves a built-in field of about 0.5 V/nm in the film, in HSE06, which shifts its levels with depth."], "members": [{"member": "2.6 Å into the amorphous Al₂O₃ from interface 2, the lower cation-terminated (001) face of In₀.₅Ga₀.₅As under Al₂O₃ (started beside O128)", "note": "In HSE06 these atoms have left their sites in the clean stack, by up to 1.8 Å: in charge −1 and −2, O236. The energies and levels of such a charge include that rearrangement. In HSE06's charge −1 and −2 the stack has rebonded well beyond the defect, and an atom over 5 Å away has moved by over 1 Å. Its energy and levels include that rearrangement. In HSE06's charge −1 and −2 the added atom has displaced one of the stack's own, which leaves O236 as the interstitial. In HSE06's charge −1 the atoms that have moved or rebonded reach nearly or right across the cell, so that form may need its own periodic images. A cell of twice the area gave no check of it. In a cell of twice the area, charge −2 didn't stay at the defect or gave no result, so it may be bound only by the small cell.", "HSE06": -0.26, "HISS": -0.24, "r²SCAN": -0.77}, {"member": "0.7 Å into the In₀.₅Ga₀.₅As from interface 2, the lower cation-terminated (001) face of In₀.₅Ga₀.₅As under Al₂O₃ (started beside O117)", "note": "In HSE06's charge 0, −1 and −2 the added atom has displaced one of the stack's own, which leaves O117 as the interstitial. A cell of twice the area moves HSE06's energy of charge −2 by +0.16 eV, so the values aren't converged to better than that.", "HSE06": 0.0, "HISS": 0.0, "r²SCAN": -0.44}, {"member": "1.5 Å into the In₀.₅Ga₀.₅As from interface 2, the lower cation-terminated (001) face of In₀.₅Ga₀.₅As under Al₂O₃ (started beside O175)", "HSE06": 0.63, "HISS": 0.77}], "agreement": {"margin": 0.05, "all methods": {"on_each_member's_sign": {"agree": 2, "disagree": 0, "too_close_to_tell": 1}, "on_each_pair's_order": {"agree": 3, "disagree": 0}}, "HISS against HSE06": {"on_each_member's_sign": {"agree": 2, "disagree": 0, "too_close_to_tell": 1}, "on_each_pair's_order": {"agree": 3, "disagree": 0}, "mean_difference": 0.0533, "mean_absolute_difference_as_percent_of_the_mean_size": 18.0, "mean_absolute_difference_in_changes_between_members_as_percent_of_their_mean_size": 15.7}, "r²SCAN against HSE06": {"on_each_member's_sign": {"agree": 1, "disagree": 0, "too_close_to_tell": 1}, "on_each_pair's_order": {"agree": 1, "disagree": 0}, "mean_difference": -0.475, "mean_absolute_difference_as_percent_of_the_mean_size": 365.4, "mean_absolute_difference_in_changes_between_members_as_percent_of_their_mean_size": 26.9}}}, {"quantity": "the level 0/−1, in eV over the valence edge of In₀.₅Ga₀.₅As", "methods_and_checks": ["Plane-wave PAW DFT, with waves that fade out about a cutoff of 510 eV and end at 561, the one k-point (¼, ¼, ¼) and 0.01 eV of Gaussian smearing. The meta-GGA r²SCAN and the screened hybrid HSE06 each relaxed all the atoms, at a fixed lattice. Each cell is a periodic stack of 200 to 350 atoms or so, and a charge's images are corrected for in a model of layered dielectrics. Each charge has the lowest form that a search found near that site with the charge kept at the defect. Where a level lies outside the stack's gap, one of its charges is only metastable, and may lie several eV over a form that gives its carrier to the bands. A layer's band edges are calculated apart, in the same functional on a k-mesh, and lined up by the potential at its inner atoms. They are the bulk material's, and lack a thin layer's confinement, though a monolayer's are those of the lone sheet. A crystal's have r²SCAN's shift from spin–orbit coupling, which nothing else has, and a glass's lie in the tails of its bands. Against 10 measured levels of dangling bonds at Si and SiC under SiO₂, HSE06 was 0.58 eV off on average (28% of the gap). That failed our check, as it did no better between like cases than predicting no change. On Si its +1/0 levels were on average 0.31 eV too low (28%), and its 0/−1 levels 0.13 eV too high (12%). On SiC those of a C adatom over a second-layer C, which may not be the measured centre, were 2.01 eV too high (62%). Against 46 measured levels of main-group defects in bulk crystals, placed in the middle of such stacks' channels, HSE06 gave a value for 43, and was 0.13 eV off on average (7% of the gap). That missed our marks, but beat predicting no change between like cases. Against 24 measured levels of transition metals placed likewise, HSE06 was 0.18 eV off on average (13% of the gap). That passed our check. Against 9 measured levels in insulators, which are less surely assigned, HSE06 gave a value for 7, and was 0.54 eV off on average (8% of the insulator's calculated gap), mostly too low. That missed our marks, but beat predicting no change between like cases. Against 36 measured valence offsets at insulators, HSE06 was 0.73 eV off on average (36% of their size), mostly too low. That missed our marks, but beat predicting no change between like cases. HSE06's isotropic hyperfine couplings were a median of 22% from 9 measured ones. That missed our marks, but beat predicting no change between like cases. On Al₂O₃ on cation-terminated In₀.₅Ga₀.₅As(001): The disorder of so small a cell leaves a built-in field of about 0.5 V/nm in the film, in HSE06, which shifts its levels with depth."], "members": [{"member": "in charge 0, 0.7 Å into the In₀.₅Ga₀.₅As from interface 2, the lower cation-terminated (001) face of In₀.₅Ga₀.₅As under Al₂O₃; in charge −1, 2.6 Å into the amorphous Al₂O₃ from interface 2, the lower cation-terminated (001) face of In₀.₅Ga₀.₅As under Al₂O₃ (started beside O128)", "note": "In HSE06 these two charges are never the lowest together. In HSE06 these atoms have left their sites in the clean stack, by up to 1.8 Å: in charge −1 and −2, O236. The energies and levels of such a charge include that rearrangement. In HSE06's charge −1 and −2 the stack has rebonded well beyond the defect, and an atom over 5 Å away has moved by over 1 Å. Its energy and levels include that rearrangement. In HSE06's charge −1 and −2 the added atom has displaced one of the stack's own, which leaves O236 as the interstitial. In HSE06's charge −1 the atoms that have moved or rebonded reach nearly or right across the cell, so that form may need its own periodic images. A cell of twice the area gave no check of it. In a cell of twice the area, charge −2 didn't stay at the defect or gave no result, so it may be bound only by the small cell.", "HSE06": 0.94, "HISS": 1.23, "TASK": 0.7, "r²SCAN": 0.56}, {"member": "in charge 0, 0.7 Å into the In₀.₅Ga₀.₅As from interface 2, the lower cation-terminated (001) face of In₀.₅Ga₀.₅As under Al₂O₃; in charge −1, 0.7 Å into the In₀.₅Ga₀.₅As from interface 2, the lower cation-terminated (001) face of In₀.₅Ga₀.₅As under Al₂O₃ (started beside O117)", "note": "In HSE06 these two charges are never the lowest together. In HSE06's charge 0, −1 and −2 the added atom has displaced one of the stack's own, which leaves O117 as the interstitial. A cell of twice the area moves HSE06's energy of charge −2 by +0.16 eV, so the values aren't converged to better than that.", "HSE06": 1.26, "HISS": 1.5, "TASK": 1.13, "r²SCAN": 0.96}, {"member": "in charge 0, 0.8 Å into the In₀.₅Ga₀.₅As from interface 2, the lower cation-terminated (001) face of In₀.₅Ga₀.₅As under Al₂O₃; in charge −1, 1.5 Å into the In₀.₅Ga₀.₅As from interface 2, the lower cation-terminated (001) face of In₀.₅Ga₀.₅As under Al₂O₃ (started beside O175)", "note": "In HSE06 these two charges are never the lowest together.", "HSE06": 1.78, "HISS": 2.14, "TASK": 1.6}], "agreement": {"margin": 0.05, "HISS against HSE06": {"on_each_member's_sign": {"agree": 3, "disagree": 0}, "on_each_pair's_order": {"agree": 3, "disagree": 0}, "mean_difference": 0.297, "mean_absolute_difference_as_percent_of_the_mean_size": 22.4, "mean_absolute_difference_in_changes_between_members_as_percent_of_their_mean_size": 14.3}, "TASK against HSE06": {"on_each_member's_sign": {"agree": 3, "disagree": 0}, "on_each_pair's_order": {"agree": 3, "disagree": 0}, "mean_difference": -0.183, "mean_absolute_difference_as_percent_of_the_mean_size": 13.8, "mean_absolute_difference_in_changes_between_members_as_percent_of_their_mean_size": 13.1}, "r²SCAN against HSE06": {"on_each_member's_sign": {"agree": 2, "disagree": 0}, "on_each_pair's_order": {"agree": 1, "disagree": 0}, "mean_difference": -0.34, "mean_absolute_difference_as_percent_of_the_mean_size": 30.9, "mean_absolute_difference_in_changes_between_members_as_percent_of_their_mean_size": 25.0}}}, {"quantity": "the level +1/0, in eV over the valence edge of In₀.₅Ga₀.₅As", "methods_and_checks": ["Plane-wave PAW DFT, with waves that fade out about a cutoff of 510 eV and end at 561, the one k-point (¼, ¼, ¼) and 0.01 eV of Gaussian smearing. The meta-GGA r²SCAN and the screened hybrid HSE06 each relaxed all the atoms, at a fixed lattice. Each cell is a periodic stack of 200 to 350 atoms or so, and a charge's images are corrected for in a model of layered dielectrics. Each charge has the lowest form that a search found near that site with the charge kept at the defect. Where a level lies outside the stack's gap, one of its charges is only metastable, and may lie several eV over a form that gives its carrier to the bands. A layer's band edges are calculated apart, in the same functional on a k-mesh, and lined up by the potential at its inner atoms. They are the bulk material's, and lack a thin layer's confinement, though a monolayer's are those of the lone sheet. A crystal's have r²SCAN's shift from spin–orbit coupling, which nothing else has, and a glass's lie in the tails of its bands. Against 10 measured levels of dangling bonds at Si and SiC under SiO₂, HSE06 was 0.58 eV off on average (28% of the gap). That failed our check, as it did no better between like cases than predicting no change. On Si its +1/0 levels were on average 0.31 eV too low (28%), and its 0/−1 levels 0.13 eV too high (12%). On SiC those of a C adatom over a second-layer C, which may not be the measured centre, were 2.01 eV too high (62%). Against 46 measured levels of main-group defects in bulk crystals, placed in the middle of such stacks' channels, HSE06 gave a value for 43, and was 0.13 eV off on average (7% of the gap). That missed our marks, but beat predicting no change between like cases. Against 24 measured levels of transition metals placed likewise, HSE06 was 0.18 eV off on average (13% of the gap). That passed our check. Against 9 measured levels in insulators, which are less surely assigned, HSE06 gave a value for 7, and was 0.54 eV off on average (8% of the insulator's calculated gap), mostly too low. That missed our marks, but beat predicting no change between like cases. Against 36 measured valence offsets at insulators, HSE06 was 0.73 eV off on average (36% of their size), mostly too low. That missed our marks, but beat predicting no change between like cases. HSE06's isotropic hyperfine couplings were a median of 22% from 9 measured ones. That missed our marks, but beat predicting no change between like cases. On Al₂O₃ on cation-terminated In₀.₅Ga₀.₅As(001): The disorder of so small a cell leaves a built-in field of about 0.5 V/nm in the film, in HSE06, which shifts its levels with depth."], "members": [{"member": "in charge +1, 1.1 Å into the In₀.₅Ga₀.₅As from interface 2, the lower cation-terminated (001) face of In₀.₅Ga₀.₅As under Al₂O₃; in charge 0, 0.7 Å into the In₀.₅Ga₀.₅As from interface 2, the lower cation-terminated (001) face of In₀.₅Ga₀.₅As under Al₂O₃ (started beside O128)", "note": "In HSE06 these atoms have left their sites in the clean stack, by up to 1.8 Å: in charge −1 and −2, O236. The energies and levels of such a charge include that rearrangement. In HSE06's charge −1 and −2 the stack has rebonded well beyond the defect, and an atom over 5 Å away has moved by over 1 Å. Its energy and levels include that rearrangement. In HSE06's charge −1 and −2 the added atom has displaced one of the stack's own, which leaves O236 as the interstitial. In HSE06's charge −1 the atoms that have moved or rebonded reach nearly or right across the cell, so that form may need its own periodic images. A cell of twice the area gave no check of it. In a cell of twice the area, charge −2 didn't stay at the defect or gave no result, so it may be bound only by the small cell.", "HSE06": -0.45, "HISS": -0.48, "r²SCAN": -0.56}, {"member": "in charge +1, 2.3 Å into the In₀.₅Ga₀.₅As from interface 2, the lower cation-terminated (001) face of In₀.₅Ga₀.₅As under Al₂O₃; in charge 0, 6.0 Å into the In₀.₅Ga₀.₅As from interface 2, the lower cation-terminated (001) face of In₀.₅Ga₀.₅As under Al₂O₃ (started beside As31)", "note": "In HSE06 these two charges are never the lowest together.", "HISS": -0.03, "r²SCAN": -0.3}]}, {"quantity": "the formation energy of charge +1, in eV, with atoms exchanged with their elements and the Fermi level at the valence edge of In₀.₅Ga₀.₅As", "methods_and_checks": ["Plane-wave PAW DFT, with waves that fade out about a cutoff of 510 eV and end at 561, the one k-point (¼, ¼, ¼) and 0.01 eV of Gaussian smearing. The meta-GGA r²SCAN and the screened hybrid HSE06 each relaxed all the atoms, at a fixed lattice. Each cell is a periodic stack of 200 to 350 atoms or so, and a charge's images are corrected for in a model of layered dielectrics. Each charge has the lowest form that a search found near that site with the charge kept at the defect. Where a level lies outside the stack's gap, one of its charges is only metastable, and may lie several eV over a form that gives its carrier to the bands. A layer's band edges are calculated apart, in the same functional on a k-mesh, and lined up by the potential at its inner atoms. They are the bulk material's, and lack a thin layer's confinement, though a monolayer's are those of the lone sheet. A crystal's have r²SCAN's shift from spin–orbit coupling, which nothing else has, and a glass's lie in the tails of its bands. Against 10 measured levels of dangling bonds at Si and SiC under SiO₂, HSE06 was 0.58 eV off on average (28% of the gap). That failed our check, as it did no better between like cases than predicting no change. On Si its +1/0 levels were on average 0.31 eV too low (28%), and its 0/−1 levels 0.13 eV too high (12%). On SiC those of a C adatom over a second-layer C, which may not be the measured centre, were 2.01 eV too high (62%). Against 46 measured levels of main-group defects in bulk crystals, placed in the middle of such stacks' channels, HSE06 gave a value for 43, and was 0.13 eV off on average (7% of the gap). That missed our marks, but beat predicting no change between like cases. Against 24 measured levels of transition metals placed likewise, HSE06 was 0.18 eV off on average (13% of the gap). That passed our check. Against 9 measured levels in insulators, which are less surely assigned, HSE06 gave a value for 7, and was 0.54 eV off on average (8% of the insulator's calculated gap), mostly too low. That missed our marks, but beat predicting no change between like cases. Against 36 measured valence offsets at insulators, HSE06 was 0.73 eV off on average (36% of their size), mostly too low. That missed our marks, but beat predicting no change between like cases. HSE06's isotropic hyperfine couplings were a median of 22% from 9 measured ones. That missed our marks, but beat predicting no change between like cases. On Al₂O₃ on cation-terminated In₀.₅Ga₀.₅As(001): The disorder of so small a cell leaves a built-in field of about 0.5 V/nm in the film, in HSE06, which shifts its levels with depth."], "members": [{"member": "1.1 Å into the In₀.₅Ga₀.₅As from interface 2, the lower cation-terminated (001) face of In₀.₅Ga₀.₅As under Al₂O₃ (started beside O128)", "note": "In HSE06 these atoms have left their sites in the clean stack, by up to 1.8 Å: in charge −1 and −2, O236. The energies and levels of such a charge include that rearrangement. In HSE06's charge −1 and −2 the stack has rebonded well beyond the defect, and an atom over 5 Å away has moved by over 1 Å. Its energy and levels include that rearrangement. In HSE06's charge −1 and −2 the added atom has displaced one of the stack's own, which leaves O236 as the interstitial. In HSE06's charge −1 the atoms that have moved or rebonded reach nearly or right across the cell, so that form may need its own periodic images. A cell of twice the area gave no check of it. In a cell of twice the area, charge −2 didn't stay at the defect or gave no result, so it may be bound only by the small cell.", "HSE06": -0.75, "HISS": -0.99, "r²SCAN": -0.76}, {"member": "2.3 Å into the In₀.₅Ga₀.₅As from interface 2, the lower cation-terminated (001) face of In₀.₅Ga₀.₅As under Al₂O₃ (started beside As31)", "HSE06": -0.95, "HISS": -1.22, "r²SCAN": -0.97}], "agreement": {"margin": 0.05, "all methods": {"on_each_member's_sign": {"agree": 2, "disagree": 0}, "on_each_pair's_order": {"agree": 1, "disagree": 0}}, "HISS against HSE06": {"on_each_member's_sign": {"agree": 2, "disagree": 0}, "on_each_pair's_order": {"agree": 1, "disagree": 0}, "mean_difference": -0.255, "mean_absolute_difference_as_percent_of_the_mean_size": 30.0, "mean_absolute_difference_in_changes_between_members_as_percent_of_their_mean_size": 15.0}, "r²SCAN against HSE06": {"on_each_member's_sign": {"agree": 2, "disagree": 0}, "on_each_pair's_order": {"agree": 1, "disagree": 0}, "mean_difference": -0.015, "mean_absolute_difference_as_percent_of_the_mean_size": 1.8, "mean_absolute_difference_in_changes_between_members_as_percent_of_their_mean_size": 5.0}}}, {"quantity": "the level +2/+1, in eV over the valence edge of In₀.₅Ga₀.₅As", "methods_and_checks": ["Plane-wave PAW DFT, with waves that fade out about a cutoff of 510 eV and end at 561, the one k-point (¼, ¼, ¼) and 0.01 eV of Gaussian smearing. The meta-GGA r²SCAN and the screened hybrid HSE06 each relaxed all the atoms, at a fixed lattice. Each cell is a periodic stack of 200 to 350 atoms or so, and a charge's images are corrected for in a model of layered dielectrics. Each charge has the lowest form that a search found near that site with the charge kept at the defect. Where a level lies outside the stack's gap, one of its charges is only metastable, and may lie several eV over a form that gives its carrier to the bands. A layer's band edges are calculated apart, in the same functional on a k-mesh, and lined up by the potential at its inner atoms. They are the bulk material's, and lack a thin layer's confinement, though a monolayer's are those of the lone sheet. A crystal's have r²SCAN's shift from spin–orbit coupling, which nothing else has, and a glass's lie in the tails of its bands. Against 10 measured levels of dangling bonds at Si and SiC under SiO₂, HSE06 was 0.58 eV off on average (28% of the gap). That failed our check, as it did no better between like cases than predicting no change. On Si its +1/0 levels were on average 0.31 eV too low (28%), and its 0/−1 levels 0.13 eV too high (12%). On SiC those of a C adatom over a second-layer C, which may not be the measured centre, were 2.01 eV too high (62%). Against 46 measured levels of main-group defects in bulk crystals, placed in the middle of such stacks' channels, HSE06 gave a value for 43, and was 0.13 eV off on average (7% of the gap). That missed our marks, but beat predicting no change between like cases. Against 24 measured levels of transition metals placed likewise, HSE06 was 0.18 eV off on average (13% of the gap). That passed our check. Against 9 measured levels in insulators, which are less surely assigned, HSE06 gave a value for 7, and was 0.54 eV off on average (8% of the insulator's calculated gap), mostly too low. That missed our marks, but beat predicting no change between like cases. Against 36 measured valence offsets at insulators, HSE06 was 0.73 eV off on average (36% of their size), mostly too low. That missed our marks, but beat predicting no change between like cases. HSE06's isotropic hyperfine couplings were a median of 22% from 9 measured ones. That missed our marks, but beat predicting no change between like cases. On Al₂O₃ on cation-terminated In₀.₅Ga₀.₅As(001): The disorder of so small a cell leaves a built-in field of about 0.5 V/nm in the film, in HSE06, which shifts its levels with depth."], "members": [{"member": "in charge +2, 1.2 Å into the In₀.₅Ga₀.₅As from interface 2, the lower cation-terminated (001) face of In₀.₅Ga₀.₅As under Al₂O₃; in charge +1, 1.1 Å into the In₀.₅Ga₀.₅As from interface 2, the lower cation-terminated (001) face of In₀.₅Ga₀.₅As under Al₂O₃ (started beside O128)", "note": "In HSE06 these atoms have left their sites in the clean stack, by up to 1.8 Å: in charge −1 and −2, O236. The energies and levels of such a charge include that rearrangement. In HSE06's charge −1 and −2 the stack has rebonded well beyond the defect, and an atom over 5 Å away has moved by over 1 Å. Its energy and levels include that rearrangement. In HSE06's charge −1 and −2 the added atom has displaced one of the stack's own, which leaves O236 as the interstitial. In HSE06's charge −1 the atoms that have moved or rebonded reach nearly or right across the cell, so that form may need its own periodic images. A cell of twice the area gave no check of it. In a cell of twice the area, charge −2 didn't stay at the defect or gave no result, so it may be bound only by the small cell.", "HSE06": -0.54, "HISS": -0.52, "TASK": -0.66}, {"member": "in charge +2, 4.7 Å into the In₀.₅Ga₀.₅As from interface 2, the lower cation-terminated (001) face of In₀.₅Ga₀.₅As under Al₂O₃; in charge +1, 2.3 Å into the In₀.₅Ga₀.₅As from interface 2, the lower cation-terminated (001) face of In₀.₅Ga₀.₅As under Al₂O₃ (started beside As31)", "note": "In HSE06 these two charges are never the lowest together.", "HSE06": 0.27, "HISS": 0.37, "TASK": -0.07, "r²SCAN": -0.09}], "agreement": {"margin": 0.05, "HISS against HSE06": {"on_each_member's_sign": {"agree": 2, "disagree": 0}, "on_each_pair's_order": {"agree": 1, "disagree": 0}, "mean_difference": 0.06, "mean_absolute_difference_as_percent_of_the_mean_size": 14.8, "mean_absolute_difference_in_changes_between_members_as_percent_of_their_mean_size": 9.9}, "TASK against HSE06": {"on_each_member's_sign": {"agree": 1, "disagree": 1}, "on_each_pair's_order": {"agree": 1, "disagree": 0}, "mean_difference": -0.23, "mean_absolute_difference_as_percent_of_the_mean_size": 56.8, "mean_absolute_difference_in_changes_between_members_as_percent_of_their_mean_size": 27.2}}}, {"quantity": "the formation energy of charge +2, in eV, with atoms exchanged with their elements and the Fermi level at the valence edge of In₀.₅Ga₀.₅As", "methods_and_checks": ["Plane-wave PAW DFT, with waves that fade out about a cutoff of 510 eV and end at 561, the one k-point (¼, ¼, ¼) and 0.01 eV of Gaussian smearing. The meta-GGA r²SCAN and the screened hybrid HSE06 each relaxed all the atoms, at a fixed lattice. Each cell is a periodic stack of 200 to 350 atoms or so, and a charge's images are corrected for in a model of layered dielectrics. Each charge has the lowest form that a search found near that site with the charge kept at the defect. Where a level lies outside the stack's gap, one of its charges is only metastable, and may lie several eV over a form that gives its carrier to the bands. A layer's band edges are calculated apart, in the same functional on a k-mesh, and lined up by the potential at its inner atoms. They are the bulk material's, and lack a thin layer's confinement, though a monolayer's are those of the lone sheet. A crystal's have r²SCAN's shift from spin–orbit coupling, which nothing else has, and a glass's lie in the tails of its bands. Against 10 measured levels of dangling bonds at Si and SiC under SiO₂, HSE06 was 0.58 eV off on average (28% of the gap). That failed our check, as it did no better between like cases than predicting no change. On Si its +1/0 levels were on average 0.31 eV too low (28%), and its 0/−1 levels 0.13 eV too high (12%). On SiC those of a C adatom over a second-layer C, which may not be the measured centre, were 2.01 eV too high (62%). Against 46 measured levels of main-group defects in bulk crystals, placed in the middle of such stacks' channels, HSE06 gave a value for 43, and was 0.13 eV off on average (7% of the gap). That missed our marks, but beat predicting no change between like cases. Against 24 measured levels of transition metals placed likewise, HSE06 was 0.18 eV off on average (13% of the gap). That passed our check. Against 9 measured levels in insulators, which are less surely assigned, HSE06 gave a value for 7, and was 0.54 eV off on average (8% of the insulator's calculated gap), mostly too low. That missed our marks, but beat predicting no change between like cases. Against 36 measured valence offsets at insulators, HSE06 was 0.73 eV off on average (36% of their size), mostly too low. That missed our marks, but beat predicting no change between like cases. HSE06's isotropic hyperfine couplings were a median of 22% from 9 measured ones. That missed our marks, but beat predicting no change between like cases. On Al₂O₃ on cation-terminated In₀.₅Ga₀.₅As(001): The disorder of so small a cell leaves a built-in field of about 0.5 V/nm in the film, in HSE06, which shifts its levels with depth."], "members": [{"member": "1.2 Å into the In₀.₅Ga₀.₅As from interface 2, the lower cation-terminated (001) face of In₀.₅Ga₀.₅As under Al₂O₃ (started beside O128)", "note": "In HSE06 these atoms have left their sites in the clean stack, by up to 1.8 Å: in charge −1 and −2, O236. The energies and levels of such a charge include that rearrangement. In HSE06's charge −1 and −2 the stack has rebonded well beyond the defect, and an atom over 5 Å away has moved by over 1 Å. Its energy and levels include that rearrangement. In HSE06's charge −1 and −2 the added atom has displaced one of the stack's own, which leaves O236 as the interstitial. In HSE06's charge −1 the atoms that have moved or rebonded reach nearly or right across the cell, so that form may need its own periodic images. A cell of twice the area gave no check of it. In a cell of twice the area, charge −2 didn't stay at the defect or gave no result, so it may be bound only by the small cell.", "HISS": -0.47}, {"member": "4.7 Å into the In₀.₅Ga₀.₅As from interface 2, the lower cation-terminated (001) face of In₀.₅Ga₀.₅As under Al₂O₃ (started beside As31)", "HSE06": -1.22, "HISS": -1.59, "r²SCAN": -0.88}]}]}